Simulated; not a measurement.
{"formula": "Ag3InCl6", "space_group": "P2_1/c", "property": "Bader charges", "method": {"name": "r²SCAN, with Bader's analysis of the density", "program": "our DFT code", "known_error": "In our tests on over 100 crystals, our DFT code's and VASP's mean charges of an element differed by 0.01 e in the median, and by about 0.3 e at most, in perchlorates, where our DFT code's match a calculation with all the electrons."}, "notes": ["A Bader charge is not an oxidation state: in a salt it's usually smaller, and in an alloy it also counts how the atoms share the space.", "Our own script averages the atoms' charges, and gives any maximum of the density on a bond between two like atoms of a non-metal or metalloid to those atoms.", "The remaining notes are on the crystal's structure and ground state.", "r²SCAN puts Cu's and Ag's filled d levels too high, so such a compound's gap is typically 1 to 2 eV too narrow, and can close."], "structure": {"cell": {"a": 6.681, "b": 6.87, "c": 12.05, "beta": 123.4}, "sites": [["Ag", "2a", 0, 0, 0], ["Ag", "4e", 0.2635, 0.0751, 0.7404], ["In", "2d", 0.5, 0, 0.5], ["Cl", "4e", 0.1331, 0.0753, 0.2677], ["Cl", "4e", 0.2467, 0.6737, 0.0648], ["Cl", "4e", 0.421, 0.187, 0.0808]], "relaxed_in": "r²SCAN", "starting_structure": "a calculated one from the Alexandria database"}, "values": {"mean_charges_e": {"Ag": 0.65, "In": 1.73, "Cl": -0.61}, "mean_basin_volumes_Å3": {"Ag": 20.1, "In": 13.7, "Cl": 26.2}}, "ground_state": {"method": "r²SCAN", "program": "our DFT code", "energy_above_hull_meV_per_atom": 12, "magnetic_order": "none"}, "run_times": {"this_property": ["Our DFT code, r²SCAN single point with Bader charges (20 atoms, 90 k-points): 11 s on 16 vCPUs (AMD EPYC)."]}}